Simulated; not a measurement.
{"formula": "Ca2FeN2", "space_group": "C2/m", "property": "altermagnetism and spin splitting", "method": {"name": "r²SCAN", "program": "dft", "known_error": "Its classing of a given order agreed with a second analysis for all 137 antiferromagnets in our tests, so it is as sure as the calculated order and structure."}, "notes": ["The remaining notes are on the crystal's structure and ground state.", "r²SCAN can choose the wrong magnetic order, or give one to a crystal that really has none."], "caution": "The crystal's structure or ground state is in some doubt; see the notes after the results.", "structure": {"cell": {"a": 10.836, "b": 4.957, "c": 6.777, "beta": 121.01}, "sites": [["Ca", "4i", 0.0392, 0, 0.2652], ["Ca", "4i", 0.3222, 0, 0.9069], ["Fe", "4i", 0.3706, 0, 0.376], ["N", "4i", 0.1876, 0, 0.1117], ["N", "4i", 0.4797, 0, 0.6981]], "relaxed_in": "r²SCAN", "starting_structure": "a calculated one from the Materials Project"}, "values": {"is_altermagnet": false, "largest_spin_moment_within_a_sphere_μB": 2.59}, "ground_state": {"method": "r²SCAN", "program": "dft", "energy_above_hull_meV_per_atom": 0, "magnetic_order": "antiferromagnetic"}, "notes_on_the_results": {"notes": ["In the calculated order, spins are opposed in all of the Fe–Fe pairs at 2.42 Å. The real crystal's pattern can be another.", "It isn't an altermagnet, since a translation takes one spin's atoms to the other's, which makes the two spins' bands the same at every k-point. None of the orders that were searched is one.", "The remaining notes are on the crystal's structure and ground state.", "Without a U, the gap in r²SCAN of a compound with moments on an open d shell can be several times too narrow."]}}